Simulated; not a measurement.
{"formula": "Rb2NaFeF6", "space_group": "Fm-3m", "property": "refractive index and optical absorption", "method": {"name": "r²SCAN+U by independent particles, moved to HSE06's gap, without excitons, local fields, phonons or spin–orbit coupling", "program": "dft", "known_error": "We have no test on magnets, and in our tests on 54 other crystals with direct gaps over 1.2 eV, it missed the refractive index measured below the gap by 3% on average."}, "notes": ["In a magnet one shift for all transitions is crude, and those within an ion's own shell, which colour many such crystals, are missing.", "The onsets share the error of HSE06's gap. In our tests on 44 magnetic insulators of 3d metals, HSE06 missed the measured gap, mostly an edge of absorption, by 0.7 eV on average, and was usually too wide.", "The remaining notes are on the crystal's structure and ground state.", "In our tests on five chlorides and bromides, the gap in r²SCAN with a U was up to 1.5 eV too narrow. We have tested no fluoride, whose gap may be several eV too narrow.", "r²SCAN+U can choose the wrong magnetic order, or give one to a crystal that really has none."], "structure": {"cell": {"a": 8.444}, "sites": [["Rb", "8c", 0.25, 0.25, 0.25], ["Na", "4a", 0, 0, 0], ["Fe", "4b", 0.5, 0.5, 0.5], ["F", "24e", 0.2694, 0, 0]], "relaxed_in": "r²SCAN+U (U = 2.5 eV on Fe)", "starting_structure": "a measured one from the Crystallography Open Database"}, "values": {"refractive_index_at_long_wavelengths": 1.48, "electronic_permittivity": 2.19, "refractive_index_at_589_nm": 1.49, "abbe_number": 63, "onset_of_direct_absorption_at_1_per_μm_eV": 6.32, "onset_above_band_gap_eV": 1.02, "onset_of_direct_absorption_at_10_per_μm_eV": 6.45, "direct_absorption_at_589_nm_per_μm": 0, "efficiency_of_an_ideal_solar_cell_0.5_μm_thick_by_direct_absorption_percent": 0.0}, "ground_state": {"method": "r²SCAN+U", "program": "dft", "energy_above_hull_meV_per_atom": 0, "magnetic_order": "antiferromagnetic"}, "notes_on_the_results": {"notes": ["Every transition is moved up by 1.34 eV, which makes the least direct gap 5.30 eV, as in HSE06. That is also its band gap.", "The transition across r²SCAN+U's least direct gap is forbidden or nearly so: its Kane energy 2|p|²/m is under 0.01 eV. No transition at that point up to 3.0 eV higher has a mean Kane energy of 1 eV.", "Direct absorption that is under 1 per μm, but can still matter in a thick piece, begins at the least direct gap of 5.30 eV.", "The polarisations' onsets lie close together: their spread, from where one reaches 1 per μm to where all do, is 0.05 eV.", "Up to 12 eV, the mean ε₂, smoothed, has peaks of 2.2 at 6.7 eV, 1.5 at 7.6 eV and 2.9 at 9.0 eV."]}, "run_times": {"this_property": ["HSE06 single point (20 atoms, 32 k-points, spin-polarised): 15 s on 16 vCPUs (AMD EPYC 9R45).", "r²SCAN+U single point with independent-particle optics, 2 runs (20 atoms, 216 k-points, spin-polarised): 30 s (1 k-point for the optics, 46 empty bands) and 6.4 min (74 empty bands) on 16 vCPUs (AMD EPYC).", "Together these used 1.9 vCPU-hours."]}}